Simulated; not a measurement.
{"formula": "MnScInSe3", "space_group": "P2_1/m", "property": "effective masses", "method": {"name": "r²SCAN+rVV10 without spin–orbit coupling or phonons, as the bare bands' conductivity masses, averaged over each edge's carriers at 300 K", "program": "The DFT code and BoltzTraP2 26.3.1", "known_error": "We have no test on magnets, whose masses depend strongly on the functional."}, "notes": ["A carrier's mass is the harmonic mean over directions.", "The distance to the next band is the least at one k-point, among the states within 0.1 eV of the edge.", "Spin–orbit coupling on its heavy atoms can change the masses markedly.", "The moments are held in their order, which a real crystal may have lost at 300 K. Another order, even of nearly the same energy, can halve or double a heavy mass.", "Coordinates of k are in the reciprocal axes of the conventional cell.", "The remaining notes are on the crystal's structure and ground state.", "Without a U, the gap in r²SCAN+rVV10 of a compound with moments on an open d shell can be several times too narrow.", "r²SCAN+rVV10 can choose the wrong magnetic order, or give one to a crystal that really has none."], "values": {"electron_mass_mₑ": 0.95, "electron_masses_by_direction_mₑ": {"at 13° from c": 0.8, "along b": 0.84, "at 13° from the normal to the bc plane": 1.4}, "electron_density_of_states_mass_mₑ": 1.6, "effective_density_of_conduction_states_at_300_K_per_cm3": 5.1e+19, "conduction_bottom_at": "zone-boundary point k = (0, 0.5, 0)", "distance_to_the_next_conduction_band_of_its_spin_eV": 0.0, "hole_mass_mₑ": 1.0, "hole_masses_by_direction_mₑ": {"normal to the bc plane": 0.72, "along b": 1.0, "along c": 2.0}, "hole_density_of_states_mass_mₑ": 1.3, "effective_density_of_valence_states_at_300_K_per_cm3": 3.9e+19, "valence_top_at": "zone-boundary point k = (0.5, 0, −0.5)", "distance_to_the_next_valence_band_of_its_spin_eV": 0.27}, "structure": {"cell": {"a": 7.825, "b": 3.919, "c": 10.546, "beta": 109.54}, "sites": [["Mn", "2e", 0.0531, 0.25, 0.1101], ["Sc", "2e", 0.6887, 0.25, 0.6356], ["In", "2e", 0.2831, 0.25, 0.7858], ["Se", "2e", 0.0671, 0.25, 0.3483], ["Se", "2e", 0.5586, 0.25, 0.3695], ["Se", "2e", 0.7597, 0.25, 0.9193]], "relaxed_in": "r²SCAN+rVV10", "starting_structure": "a calculated one from the Open Quantum Materials Database"}, "ground_state": {"method": "r²SCAN+rVV10", "program": "dft", "energy_above_hull_meV_per_atom": 71, "magnetic_order": "antiferromagnetic"}, "run_times": {"this_property": ["r²SCAN+rVV10 single point with band energies, 7 runs (12 atoms, 120 k-points, spin-polarised): from 27 s (bands at 1 k-point) to 2.6 min (bands at 110 k-points) on 16 vCPUs (Intel Xeon), summing to 10 min.", "BoltzTraP2, band interpolation and Boltzmann transport (12 atoms, 12 bands, 668 irreducible k-points): 23 s on 4 vCPUs (AMD EPYC).", "Together these used 2.8 vCPU-hours."]}}